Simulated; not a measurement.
{"formula": "BaSrTa2O7", "space_group": "Immm", "property": "surface energy and band edges", "of": {"face": "(0 0 1)", "termination": "Ba, with 2 O at 0.91 Å beneath it as cut"}, "method": {"name": "r²SCAN on a slab, with HSE06 for the band edges that are marked so", "program": "dft", "known_error": "In our tests on ten faces, ionisation energies were on average 0.4 eV off in HSE06 and 0.8 in r²SCAN, and up to 1.1 and 1.7 too low (MgO), and seven faces' affinities 0.3 and 0.4 eV off on average, and up to 0.9 and 1.2; the surface energy is untested."}, "notes": ["The cut breaks 19.2 Ba–O (2.72 to 3.04 Å) bonds per nm², for the two new faces together.", "The slab is bare and stoichiometric. A learned potential (PET-OMat) chose its cut and starting positions, from which r²SCAN relaxed it, with its middle held. A reconstruction may have been missed.", "The values leave out spin–orbit coupling.", "The remaining notes are on the crystal's structure and ground state.", "The gap in r²SCAN is typically 20 to 30% too narrow, by our tests."], "values": {"surface_energy_J_per_m2": 0.68, "ionisation_energy_eV": 4.43, "electron_affinity_eV": 1.68, "ionisation_energy_hse06_eV": 5.19, "electron_affinity_hse06_eV": 1.44, "gap_at_face_eV": 2.74, "tensile_surface_stress_averaged_over_directions_N_per_m": -1.2, "outer_atoms_move_out_from_slab_middle_A": {"Ba": -0.54}}, "structure": {"cell": {"a": 3.993, "b": 7.838, "c": 20.294}, "sites": [["Ba", "4i", 0, 0, 0.2378], ["Sr", "2a", 0, 0, 0], ["Sr", "2d", 0.5, 0, 0.5], ["Ta", "8l", 0, 0.2519, 0.3972], ["O", "4h", 0, 0.2129, 0.5], ["O", "4i", 0, 0, 0.3877], ["O", "4j", 0.5, 0, 0.0795], ["O", "8l", 0, 0.2464, 0.0924], ["O", "8l", 0, 0.2964, 0.3072]], "relaxed_in": "r²SCAN", "starting_structure": "a measured one from the Crystallography Open Database", "slab": {"atoms": 66, "thickness_A": 30.4, "surface_cell": {"a": 3.99, "b": 7.84, "gamma": 90.0}}}, "ground_state": {"method": "r²SCAN", "program": "dft", "energy_above_hull_meV_per_atom": 0, "magnetic_order": "none"}, "run_times": {"this_property": ["The learned potential PET-OMat, first guess at the structure, which DFT may not use (22 atoms): 8 s on 4 vCPUs (Intel Xeon).", "The learned potential PET-OMat, screening and relaxations of candidate slabs, 5 runs: from 8 s (at most 128 atoms) to 6.5 min (at most 128 atoms, 12 faces) on 16 vCPUs (Intel Xeon), summing to 16 min.", "r²SCAN relaxation in a fixed cell, 6 runs (cell with vacuum): from 25 s (44 atoms, 15 k-points, 6 steps) to 2.8 min (198 atoms, 3 k-points, 9 steps) on 16 vCPUs (AMD EPYC), summing to 8.1 min.", "r²SCAN single point, 8 runs (cell with vacuum): from 20 s (44 atoms, 18 k-points) to 86 s (198 atoms, 3 k-points) on 16 vCPUs (AMD EPYC), summing to 6.0 min.", "r²SCAN single point, 4 runs: from 18 s (22 atoms, 54 k-points) to 41 s (44 atoms, 8 k-points, cell with vacuum) on 4 vCPUs (AMD EPYC), summing to 2.1 min.", "r²SCAN single point with band energies, 3 runs (cell with vacuum): from 64 s (66 atoms, 18 k-points, bands at 26 k-points) to 3.7 min (198 atoms, 3 k-points, bands at 10 k-points) on 16 vCPUs (AMD EPYC), summing to 7.2 min.", "r²SCAN single point with band energies (22 atoms, 36 k-points, bands at 1 k-point): 13 s on 4 vCPUs (AMD EPYC).", "HSE06 single point (22 atoms, 36 k-points): 28 s on 16 vCPUs (AMD EPYC).", "HSE06 single point (44 atoms, 8 k-points, cell with vacuum): 17 min on 16 vCPUs (AMD EPYC).", "HSE06 single point, 2 runs (cell with vacuum): 1.7 h (132 atoms, 2 k-points) and 1.8 h (88 atoms, 4 k-points) on 32 vCPUs.", "Together these used 125 vCPU-hours.", "These runs were for 3 cuts of its faces together."]}}